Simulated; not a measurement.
{"formula": "CaNiO3", "space_group": "P6_3mc", "property": "large polarons", "method": {"name": "r²SCAN+U (U = 2.4 eV on Ni), by Fröhlich's model and Feynman's solution of it, from the band masses, the Born charges and the vibrations at Γ", "program": "dft", "known_error": "In our tests on six simple semiconductors and halides, the electrons' coupling lay within 20% of the value that follows from measurements in five (listed by Devreese, arXiv:cond-mat/0004497) and was half of it in CuCl (whose measured phonon we took from memory), and holes, edges of d or f bands and compounds of Pb, Bi or Po weren't tested."}, "notes": ["Masses are in electron masses, at the polar phonons' energy from each band edge, and α is the Fröhlich coupling. The model leaves out short-range forces, which can trap a carrier whatever its α.", "Here k is in the reciprocal vectors of the cell that is given.", "The remaining notes are on the crystal's structure and ground state.", "In a compound of low-spin Fe, Co or Ni without moments, the gap in r²SCAN+U can be too wide as well as too narrow."], "caution": "Some of these results are doubtful; see the notes after them.", "structure": {"cell": {"a": 5.205, "c": 4.783}, "sites": [["Ca", "2b", "1/3", "2/3", 0], ["Ni", "2a", 0, 0, 0.1343], ["O", "6c", 0.1569, 0.8431, 0.3804]], "relaxed_in": "r²SCAN+U (U = 2.4 eV on Ni)", "starting_structure": "a calculated one from the Materials Project"}, "values": {"electron_frohlich_coupling": null, "electron_polaron_binding_meV": null, "electron_polaron_mass_m_e": null, "hole_frohlich_coupling": null, "hole_polaron_binding_meV": null, "hole_polaron_mass_m_e": null, "mean_longitudinal_polar_phonon_meV": null}, "ground_state": {"method": "r²SCAN+U", "program": "dft", "energy_above_hull_meV_per_atom": 66, "magnetic_order": "none"}, "notes_on_the_results": {"notes": ["A vibration at Γ is imaginary, at 156i cm⁻¹, so the crystal would distort. That vibration's kinetic energy is 100% O.", "ε∞ is 5.83. What follows is for the undistorted crystal, and leaves out any vibration that stays imaginary with the long wave's own field. By the others, 1/ε∞ − 1/ε₀, as a mean over directions, is 0.121. The longitudinal polar modes that screen most lie between 27 and 88 meV. One mean stands for them only roughly. Of all this, only ε∞ counts as a value.", "Electrons, at a point near k = (0.5, 0, 0.41): the conductivity mass is 2.5, and α uses ⟨√m⟩² = 2.8. Summed over the polar modes, α is 3.60, and with a mean phonon of 45 meV the length √(ħ/2mω) is 5.5 Å. The polaron is bound by 172 meV, and its mass is 6.0. So heavy a carrier, with so short a length, may really be a small polaron, which this model doesn't describe. None of these numbers for the electrons counts as a value, since the crystal would distort.", "Holes, at Γ: the conductivity mass is 1.6, and α uses ⟨√m⟩² = 1.7. Summed over the polar modes, α is 2.74, and with a mean phonon of 46 meV the length √(ħ/2mω) is 7.0 Å. The polaron is bound by 130 meV, and its mass is 3.0. None of these numbers for the holes counts as a value, since the crystal would distort.", "The remaining notes are on the crystal's structure and ground state.", "The crystal's relaxation moved far from the starting structure.", "Another structure of this formula, one from our own calculations in space group P6_322, lies 55 meV per atom below the crystal."]}, "run_times": {"this_property": ["r²SCAN+U DFPT Γ-point phonons, permittivity and Born charges with their ground state (10 atoms, 150 k-points, 6×6×6 k-mesh for the field's response in a reduced basis, 800-point k-mesh for the sum of the electric susceptibility): 3.6 min on 16 vCPUs (AMD EPYC).", "r²SCAN+U single point with band energies, 3 runs (10 atoms, 392 k-points): from 11 s (bands at 42 k-points) to 18 s (bands at 106 k-points) on 4 vCPUs (AMD EPYC), summing to 43 s.", "Together these used 61 vCPU-minutes."]}}